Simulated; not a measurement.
{"series": "Permittivity and gap: rutile TiO₂ with n times 2 Al for Ti and 1 O vacancy, in the lowest arrangement found, as a (101) film strained 50% of the way to the lattice of RuO₂", "what_changes": "the share", "about": "These values are gathered from the members' own records, and the series may have further members that aren't given here. A pair of members is compared in the methods that have both. The methods disagree on it if two put it in opposite orders, each by more than any stated margin, and it's otherwise too close to tell if one is within that margin. Signs are counted likewise. A percentage is null where the mean size is within the margin. Agreement between methods doesn't show that they're right.", "quantities": [{"quantity": "1000 over the static permittivity normal to the film", "methods_and_checks": [{"for": ["n = 0"], "about": "DFT in VASP at 0 K, in small ordered cells, from structures that the learned potential PET-MAD proposed. Each functional has its own relaxations. A ferroelectric cell's permittivity is that of one frozen domain. So a dopant or strain that makes it more polar can lower it here, and yet raise it at room temperature, by bringing the Curie point nearer. No such permittivity has a check against measurements. Of the checks against measurements that bear on such cells, r²SCAN+rVV10 passed 1 and missed 3, as the members' records say. Undoped rutile TiO₂ is much too soft here. Its permittivity in r²SCAN+rVV10 is about 270 along a and 440 along c, against a measured 90 and 167 at room temperature, and 115 and 251 at 4 K (Samara and Peercy). So it probably turns polar too readily with strain or dopants. In PBEsol even the stress-free crystal distorts, by its vibration at (½, ½, ¼), which the real one doesn't."}, {"for": ["n = 1 in 16 formula units, Ti₁₄Al₂O₃₁", "n = 1 in 8 formula units, Ti₆Al₂O₁₅"], "about": "DFT in VASP at 0 K, in small ordered cells, from structures that the learned potential PET-MAD proposed. Each functional has its own relaxations. A ferroelectric cell's permittivity is that of one frozen domain. So a dopant or strain that makes it more polar can lower it here, and yet raise it at room temperature, by bringing the Curie point nearer. No such permittivity has a check against measurements. Of the checks against measurements that bear on such cells, r²SCAN+rVV10 passed 1 and missed 4, as the members' records say. It missed the check of changes with doping and alloying. A doped cell is one arrangement in one shape of cell, either of which can decide the sign of a change. Undoped rutile TiO₂ is much too soft here. Its permittivity in r²SCAN+rVV10 is about 270 along a and 440 along c, against a measured 90 and 167 at room temperature, and 115 and 251 at 4 K (Samara and Peercy). So it probably turns polar too readily with strain or dopants. In PBEsol even the stress-free crystal distorts, by its vibration at (½, ½, ¼), which the real one doesn't."}], "members": [{"member": "n = 0", "note": "Its own record lists a doubt.", "r²SCAN+rVV10": 2.9, "PBEsol": 1.3, "LDA": 3.7}, {"member": "n = 1 in 16 formula units, Ti₁₄Al₂O₃₁", "note": "By formal charges, its ions' shifts give a polarisation in µC/cm² of 7.7 in r²SCAN+rVV10, 8.9 in PBEsol and 7.8 in the LDA. Its own record lists a doubt.", "LDA": 3.7}, {"member": "n = 1 in 8 formula units, Ti₆Al₂O₁₅", "note": "As the cell repeats, its added Al atoms form endless sheets of sites under 4.7 Å apart. By formal charges, its ions' shifts give a polarisation in µC/cm² of 12.1 in r²SCAN+rVV10, 13.2 in PBEsol and 11.1 in the LDA. Since the film keeps the shear of its dopants' order, lengths in its plane differ by up to 1.2% in r²SCAN+rVV10 from those of an unsheared film on that electrode, whose permittivity could differ by tens of percent. Its own record lists a doubt.", "r²SCAN+rVV10": 16.9, "PBEsol": 14.9, "LDA": 17.0}]}, {"quantity": "1000 over the mean static permittivity", "methods_and_checks": [{"for": ["n = 0"], "about": "DFT in VASP at 0 K, in small ordered cells, from structures that the learned potential PET-MAD proposed. Each functional has its own relaxations. A ferroelectric cell's permittivity is that of one frozen domain. So a dopant or strain that makes it more polar can lower it here, and yet raise it at room temperature, by bringing the Curie point nearer. No such permittivity has a check against measurements. Of the checks against measurements that bear on such cells, r²SCAN+rVV10 passed 1 and missed 3, as the members' records say. Undoped rutile TiO₂ is much too soft here. Its permittivity in r²SCAN+rVV10 is about 270 along a and 440 along c, against a measured 90 and 167 at room temperature, and 115 and 251 at 4 K (Samara and Peercy). So it probably turns polar too readily with strain or dopants. In PBEsol even the stress-free crystal distorts, by its vibration at (½, ½, ¼), which the real one doesn't."}, {"for": ["n = 1 in 16 formula units, Ti₁₄Al₂O₃₁", "n = 1 in 8 formula units, Ti₆Al₂O₁₅"], "about": "DFT in VASP at 0 K, in small ordered cells, from structures that the learned potential PET-MAD proposed. Each functional has its own relaxations. A ferroelectric cell's permittivity is that of one frozen domain. So a dopant or strain that makes it more polar can lower it here, and yet raise it at room temperature, by bringing the Curie point nearer. No such permittivity has a check against measurements. Of the checks against measurements that bear on such cells, r²SCAN+rVV10 passed 1 and missed 4, as the members' records say. It missed the check of changes with doping and alloying. A doped cell is one arrangement in one shape of cell, either of which can decide the sign of a change. Undoped rutile TiO₂ is much too soft here. Its permittivity in r²SCAN+rVV10 is about 270 along a and 440 along c, against a measured 90 and 167 at room temperature, and 115 and 251 at 4 K (Samara and Peercy). So it probably turns polar too readily with strain or dopants. In PBEsol even the stress-free crystal distorts, by its vibration at (½, ½, ¼), which the real one doesn't."}], "members": [{"member": "n = 0", "note": "Its own record lists a doubt.", "r²SCAN+rVV10": 3.9, "PBEsol": 2.1, "LDA": 4.9}, {"member": "n = 1 in 16 formula units, Ti₁₄Al₂O₃₁", "note": "By formal charges, its ions' shifts give a polarisation in µC/cm² of 7.7 in r²SCAN+rVV10, 8.9 in PBEsol and 7.8 in the LDA. Its own record lists a doubt.", "PBEsol": 4.4, "LDA": 6.2}, {"member": "n = 1 in 8 formula units, Ti₆Al₂O₁₅", "note": "As the cell repeats, its added Al atoms form endless sheets of sites under 4.7 Å apart. By formal charges, its ions' shifts give a polarisation in µC/cm² of 12.1 in r²SCAN+rVV10, 13.2 in PBEsol and 11.1 in the LDA. Since the film keeps the shear of its dopants' order, lengths in its plane differ by up to 1.2% in r²SCAN+rVV10 from those of an unsheared film on that electrode, whose permittivity could differ by tens of percent. Its own record lists a doubt.", "r²SCAN+rVV10": 23.6, "PBEsol": 22.0, "LDA": 23.0}]}, {"quantity": "the permittivity between fields of ±1 MV/cm normal to the film", "methods_and_checks": [{"for": ["n = 0"], "about": "DFT in VASP at 0 K, in small ordered cells, from structures that the learned potential PET-MAD proposed. Each functional has its own relaxations. Of the checks against measurements that bear on such cells, r²SCAN+rVV10 passed none and missed 1, as the members' records say."}, {"for": ["n = 1 in 16 formula units, Ti₁₄Al₂O₃₁", "n = 1 in 8 formula units, Ti₆Al₂O₁₅"], "about": "DFT in VASP at 0 K, in small ordered cells, from structures that the learned potential PET-MAD proposed. Each functional has its own relaxations. Of the checks against measurements that bear on such cells, r²SCAN+rVV10 passed none and missed 1, as the members' records say. A doped cell is one arrangement in one shape of cell, either of which can decide the sign of a change."}], "members": [{"member": "n = 0", "note": "Its own record lists a doubt.", "r²SCAN+rVV10": 258.0, "PBEsol": 340.0, "LDA": 226.0}, {"member": "n = 1 in 16 formula units, Ti₁₄Al₂O₃₁", "note": "The field switches it in PBEsol. Its own record lists a doubt.", "r²SCAN+rVV10": 181.0, "PBEsol": 229.0, "LDA": 168.0}, {"member": "n = 1 in 8 formula units, Ti₆Al₂O₁₅", "note": "As the cell repeats, its added Al atoms form endless sheets of sites under 4.7 Å apart. Since the film keeps the shear of its dopants' order, lengths in its plane differ by up to 1.2% in r²SCAN+rVV10 from those of an unsheared film on that electrode, whose permittivity could differ by tens of percent. Its own record lists a doubt.", "r²SCAN+rVV10": 58.4, "PBEsol": 65.9, "LDA": 58.2}], "agreement": {"margin": 6.8, "all methods": {"on_each_member's_sign": {"agree": 3, "disagree": 0}, "on_each_pair's_order": {"agree": 3, "disagree": 0}}, "PBEsol against r²SCAN+rVV10": {"on_each_member's_sign": {"agree": 3, "disagree": 0}, "on_each_pair's_order": {"agree": 3, "disagree": 0}, "mean_difference": 45.8, "mean_absolute_difference_as_percent_of_the_mean_size": 27.6, "mean_absolute_difference_in_changes_between_members_as_percent_of_their_mean_size": 37.3}, "LDA against r²SCAN+rVV10": {"on_each_member's_sign": {"agree": 3, "disagree": 0}, "on_each_pair's_order": {"agree": 3, "disagree": 0}, "mean_difference": -15.1, "mean_absolute_difference_as_percent_of_the_mean_size": 9.1, "mean_absolute_difference_in_changes_between_members_as_percent_of_their_mean_size": 15.9}}}, {"quantity": "the gap, in eV", "methods_and_checks": [{"for": ["n = 0"], "about": "DFT in VASP at 0 K, in small ordered cells, from structures that the learned potential PET-MAD proposed. Each functional has its own relaxations, but for the hybrids and any G₀W₀, which are on the r²SCAN+rVV10 structures. Of the checks against measurements that bear on such cells, HSE06 passed 1 and missed none, as the members' records say."}, {"for": ["n = 1 in 16 formula units, Ti₁₄Al₂O₃₁", "n = 1 in 8 formula units, Ti₆Al₂O₁₅"], "about": "DFT in VASP at 0 K, in small ordered cells, from structures that the learned potential PET-MAD proposed. Each functional has its own relaxations, but for the hybrids and any G₀W₀, which are on the r²SCAN+rVV10 structures. Of the checks against measurements that bear on such cells, HSE06 passed 1 and missed none, as the members' records say. A doped cell is one arrangement in one shape of cell, either of which can decide the sign of a change."}], "members": [{"member": "n = 0", "note": "Its own record lists a doubt.", "r²SCAN+rVV10": 2.23, "PBEsol": 1.87, "LDA": 1.85, "HSE06": 3.42, "dielectric-dependent hybrid": 3.02}, {"member": "n = 1 in 16 formula units, Ti₁₄Al₂O₃₁", "note": "Its own record lists a doubt.", "r²SCAN+rVV10": 2.32, "PBEsol": 1.99, "LDA": 1.94, "HSE06": 3.52, "dielectric-dependent hybrid": 3.32}, {"member": "n = 1 in 8 formula units, Ti₆Al₂O₁₅", "note": "As the cell repeats, its added Al atoms form endless sheets of sites under 4.7 Å apart. Since the film keeps the shear of its dopants' order, lengths in its plane differ by up to 1.2% in r²SCAN+rVV10 from those of an unsheared film on that electrode, whose permittivity could differ by tens of percent. Its own record lists a doubt.", "r²SCAN+rVV10": 2.57, "PBEsol": 2.18, "LDA": 2.14, "HSE06": 3.81, "dielectric-dependent hybrid": 3.78}], "agreement": {"margin": 0.02, "all methods": {"on_each_member's_sign": {"agree": 3, "disagree": 0}, "on_each_pair's_order": {"agree": 3, "disagree": 0}}, "PBEsol against r²SCAN+rVV10": {"on_each_member's_sign": {"agree": 3, "disagree": 0}, "on_each_pair's_order": {"agree": 3, "disagree": 0}, "mean_difference": -0.36, "mean_absolute_difference_as_percent_of_the_mean_size": 15.2, "mean_absolute_difference_in_changes_between_members_as_percent_of_their_mean_size": 17.6}, "LDA against r²SCAN+rVV10": {"on_each_member's_sign": {"agree": 3, "disagree": 0}, "on_each_pair's_order": {"agree": 3, "disagree": 0}, "mean_difference": -0.397, "mean_absolute_difference_as_percent_of_the_mean_size": 16.7, "mean_absolute_difference_in_changes_between_members_as_percent_of_their_mean_size": 14.7}, "HSE06 against r²SCAN+rVV10": {"on_each_member's_sign": {"agree": 3, "disagree": 0}, "on_each_pair's_order": {"agree": 3, "disagree": 0}, "mean_difference": 1.21, "mean_absolute_difference_as_percent_of_the_mean_size": 51.0, "mean_absolute_difference_in_changes_between_members_as_percent_of_their_mean_size": 14.7}, "dielectric-dependent hybrid against r²SCAN+rVV10": {"on_each_member's_sign": {"agree": 3, "disagree": 0}, "on_each_pair's_order": {"agree": 3, "disagree": 0}, "mean_difference": 1.0, "mean_absolute_difference_as_percent_of_the_mean_size": 42.1, "mean_absolute_difference_in_changes_between_members_as_percent_of_their_mean_size": 123.5}}}]}